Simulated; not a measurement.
{"guest": "Mo", "face": "NiSi₂(111)", "about": "Mo in place of Ni, from the face inwards. That bears on whether it gathers at the face of a growing film of NiSi2, or is buried in it. The face was cut from the crystal with a = 5.44 Å, with Si outermost.", "method": "Plane-wave PAW DFT in VASP 6.6.1, with its usual datasets at 450 eV. rev-vdW-DF2 made the structures, from the proposals of the learned potential PET-MAD. RPBE, BEEF-vdW and r²SCAN+rVV10 are single points on those, with all lengths scaled to each one's own lattice. The face is an ideal one, in a small cell with no other defect, and energies are electronic unless they say otherwise. The slab is Ni16Si32, 10.9 Å thick with its lowest 16 atoms held, in a cell of 0.51 nm² by 24.5 Å. Its k-mesh is 3×3 for structures and 5×5 for energies, which are extrapolated from a Gaussian smearing of 0.2 eV, and have a dipole correction. The slab's runs have no spin, and each state was tested for a magnet from one start in rev-vdW-DF2. Against rev-vdW-DF2's, lengths are +0.8% in RPBE, +0.3% in BEEF-vdW, -1.0% in r²SCAN+rVV10. The guest is counted from solid Mo, and the atom that it replaces from ferromagnetic solid Ni, which needn't be in equilibrium with this compound.", "search": "One Ni atom was replaced in each of 2 of its planes. At each site, PET-MAD relaxed 32 starts up to 1.5 Å off the site, and DFT the lowest one or two that stayed within 2.4 Å of it and left the other atoms on theirs. Any structure in which whole planes of the film had slid was set aside, even if lower, since these values are for the unfaulted film. The guest may be lower between the atoms, on top of the face, or where a neighbour has filled the site, none of which is sought here, and nor is any barrier.", "known_errors": ["Our check against measurements, mostly quoted ones, had only lone atoms in pure metals, with no halogen and only two on a lattice site. It added the interstitials' zero-point energies. For the deepest H's energy against the enthalpy of solution in the bulk, in 14 cases (H), rev-vdW-DF2 was off by a mean 0.11 eV (24% of their mean size), and by 21% in the changes between them, which met our mark. The first figure is 42% in RPBE, 52% in BEEF-vdW and 23% in r²SCAN+rVV10. For the face's state against the deepest, beside the enthalpy of segregation, in 15 cases (C, S, Si and H), rev-vdW-DF2 was off by a mean 0.29 eV (23% of their mean size), and by 56% in the changes between them, which missed our mark. The first figure is 25% in RPBE, 25% in BEEF-vdW and 30% in r²SCAN+rVV10. Those on a lattice site were off by 0.70 eV (50%) and 0.75 eV (79%), against measurements that we had marked beforehand as weak.", "In random samples, the differences between a case's states and tops moved by a mean 0.01 eV (1% of their mean size) and at most 0.10 eV, in 174 cases, with two more k-points each way in rev-vdW-DF2. Lone atoms' formation energies then moved by a mean 0.01 eV (1% of their mean size) and at most 0.14 eV, in 171 cases. The Bader charges' grid wasn't tested.", "Our DFT code, a second code with its own datasets, differed on the energies between states and tops by a mean 0.02 eV (1% of their mean size) and at most 0.14 eV, in 122 cases, and in r²SCAN+rVV10 by a mean 0.02 eV (1% of their mean size) and at most 0.15 eV, in 122 cases. It didn't repeat the formation energies.", "On lattice sites, a larger slab moved those differences in rev-vdW-DF2 by a mean 0.11 eV (13% of their mean size) and at most 0.53 eV, in 18 cases, and the formation energies by a mean 0.09 eV (5% of their mean size) and at most 0.59 eV, in 20 cases.", "Between the atoms, a larger slab moved those differences in rev-vdW-DF2 by a mean 0.08 eV (4% of their mean size) and at most 0.37 eV, in 9 cases, and the formation energies by a mean 0.05 eV (4% of their mean size) and at most 0.20 eV, in 9 cases.", "With three times the starts, on the same potential, 1 of 119 states and 1 of 15 tops were new or over 0.05 eV lower."], "sites": [{"site_under_the_outermost_atoms_Å": 0.7, "the_guest_lies": "in the site", "formation_energy_eV": {"rev-vdW-DF2": 1.57, "RPBE": 1.49, "BEEF-vdW": 1.46, "r²SCAN+rVV10": 1.71, "range": "0.25 eV, 16% of their mean size", "signs": "agree"}, "energy_over_that_at_3.8_Å_eV": {"rev-vdW-DF2": -0.33, "RPBE": -0.3, "BEEF-vdW": -0.32, "r²SCAN+rVV10": -0.57, "range": "0.27 eV, 71% of their mean size", "signs": "agree"}, "in_rev-vdW-DF2": {"move_off_the_site_Å": 0.27, "height_over_the_clean_face's_outermost_atoms_Å": -0.45, "nearest_neighbours_Å": {"Si": [2.48, 2.48, 2.48, 2.49, 2.51, 2.51, 2.51]}, "bader_charge_e": 0.01, "largest_move_of_a_film_atom_Å": 0.36, "it_and_its_neighbours_Å": "Mo 0.00 0.00 -0.45; Si -1.93 -1.42 0.18; Si 2.20 -0.96 0.18; Si -0.27 2.38 0.18; Si 0.00 0.00 -2.95; Si 2.08 0.97 -1.47; Si -1.88 1.32 -1.47; Si -0.20 -2.29 -1.47"}}, {"site_under_the_outermost_atoms_Å": 3.8, "the_guest_lies": "in the site", "formation_energy_eV": {"rev-vdW-DF2": 1.9, "RPBE": 1.78, "BEEF-vdW": 1.78, "r²SCAN+rVV10": 2.28, "range": "0.50 eV, 26% of their mean size", "signs": "agree"}, "in_rev-vdW-DF2": {"move_off_the_site_Å": 0.04, "height_over_the_clean_face's_outermost_atoms_Å": -3.77, "nearest_neighbours_Å": {"Si": [2.44, 2.44, 2.44, 2.45, 2.46, 2.46, 2.46, 2.52]}, "bader_charge_e": -0.3, "largest_move_of_a_film_atom_Å": 0.22, "it_and_its_neighbours_Å": "Mo 0.00 0.00 -3.77; Si 0.01 -2.29 -4.62; Si 1.98 1.15 -4.62; Si -1.98 1.14 -4.62; Si 0.00 0.00 -6.23; Si 0.01 2.27 -2.83; Si -1.97 -1.13 -2.83; Si 1.96 -1.14 -2.84; Si 0.00 0.00 -1.26"}}], "run_times": ["a search with the learned potential PET-MAD, 3 runs (48 atoms): 31 to 42 s each on 16 vCPUs (AMD EPYC, Intel Xeon).", "rev-vdW-DF2 single point on a slab in our DFT code, 3 runs (48 atoms): 18 to 40 s each on 16 vCPUs (AMD EPYC, Intel Xeon).", "r²SCAN+rVV10 single point on a slab in our DFT code, 3 runs (48 atoms): 53 to 113 s each on 16 vCPUs (AMD EPYC, Intel Xeon)."]}